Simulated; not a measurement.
{"formula": "Y3Al4", "space_group": "Cmcm", "property": "plasma frequency and Fermi velocity", "method": {"name": "r²SCAN", "program": "The DFT code and BoltzTraP2 26.3.1", "known_error": "In our tests on 28 metals, its plasma frequencies missed the measured ones by 13% in the median and were mostly too high, most of all in the magnets Fe and FeSn, at 1.7 and 2.6 times the measured."}, "notes": ["BoltzTraP2 interpolated the bands from 808 irreducible k-points. The sums over the Fermi surface are at 300 K, without spin–orbit coupling. The plasma frequency is Drude's, unscreened. All electrons are taken to have one mean free path λ, which isn't calculated. Correlations that make electrons heavier are left out."], "values": {"plasma_frequency_eV": 2.52, "rms_fermi_velocity_1e5_m_per_s": 2.88, "resistivity_times_mean_free_path_1e-16_ohm_m2": 23.7, "lowest_plasma_frequency_eV": 1.99, "highest_plasma_frequency_eV": 3.03, "resistivity_times_mean_free_path_along_best_axis_1e-16_ohm_m2": 17.2, "resistivity_times_mean_free_path_along_worst_axis_1e-16_ohm_m2": 34.7}, "structure": {"cell": {"a": 4.27, "b": 11.043, "c": 13.968}, "sites": [["Y", "4c", 0, 0.0054, 0.25], ["Y", "8f", 0, 0.2877, 0.6022], ["Al", "4a", 0, 0, 0], ["Al", "4c", 0, 0.2877, 0.25], ["Al", "8f", 0, 0.4252, 0.0969]], "relaxed_in": "r²SCAN", "starting_structure": "a calculated one from the Alexandria database"}, "ground_state": {"method": "r²SCAN", "program": "dft", "energy_above_hull_meV_per_atom": 58, "magnetic_order": "none"}, "notes_on_the_results": {"notes": ["The plasma frequency is 3.03 eV along a, 2.42 along b and 1.99 along c, with a root mean square of 2.52. On their own k-mesh, these sums have 0.69 states per eV and atom at the Fermi level.", "The resistivity times λ is 17.2 × 10⁻¹⁶ Ω m² along a, 25.2 along b and 34.7 along c, with a harmonic mean of 23.7.", "The remaining notes are on the crystal's structure and ground state.", "Another structure of this formula, one from Alexandria in space group Immm, lies 32 meV per atom below the crystal."]}, "run_times": {"this_property": ["r²SCAN single point with band energies, 7 runs (14 atoms, 180 k-points): from 8 s (bands at 134 k-points) to 24 s (bands at 320 k-points) on 16 vCPUs, summing to 88 s.", "BoltzTraP2, band interpolation and Boltzmann transport, 4 runs (14 atoms, 11 bands): from 2 s (60 irreducible k-points) to 7 s (808 irreducible k-points) on 4 vCPUs (Intel Xeon), summing to 17 s.", "Together these used 25 vCPU-minutes."]}}